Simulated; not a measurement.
{"formula": "K2Zn(H2P2O7)2·2H2O", "space_group": "P-1", "property": "point defect", "of": {"defect": "interstitial Zn"}, "method": {"name": "r²SCAN supercell at one k-point, searched from several starting structures in PBEsol, relaxed in VASP, given its energies by single points in our DFT code, corrected for its size, and set against HSE06's band edges", "program": "VASP 6.6.1 for the supercells' structures, with our DFT code for their energies, our DFT code for the band edges and the permittivity, and pydefect 0.10.1 for the correction", "known_error": "This sort of defect wasn't checked systematically, but donors' levels deeper than 0.1 eV were 0.4 eV from measured ones on average, and anion vacancies' 0.6 eV; formation energies were 0.5 eV off for Schottky and Frenkel pairs, nearly all in halides, and a like calculation of neutral oxygen vacancies was 0.8 eV off. All those tests but the oxygen vacancies' had VASP's energies for the supercells, and not our DFT code's. The cells weren't relaxed again in our DFT code, which would usually change the energies only slightly. A capture's relaxation and emission peak are more sensitive to that."}, "notes": ["Charges from +2 to 0 were calculated, in a supercell of 93 atoms whose images lie 9.6 Å apart. There, at one mean-value k-point, away from Γ, VASP relaxed seven defect structures with PBEsol, and then, with r²SCAN, the best at each charge that the defect held. A relaxation stops, often at its first step in the second functional, once it is predicted to gain under 4 meV more in the first or 8 meV in the second, and that gain is counted. One that runs out of steps may have up to 50 meV left. The size correction (after Kumagai and Oba) uses a static permittivity of 5.1 to 6.6 by axis.", "The remaining notes are on the crystal's structure and ground state.", "The gap in r²SCAN is typically 20 to 30% too narrow, by our tests."], "caution": "Some of these results are doubtful; see the notes after them.", "structure": {"cell": {"a": 6.835, "b": 7.364, "c": 7.549, "alpha": 80.39, "beta": 72.46, "gamma": 82.96}, "sites": [["K", "2i", 0.3898, 0.7611, 0.2008], ["Zn", "1a", 0, 0, 0], ["H", "2i", 0.113, 0.3133, 0.7837], ["H", "2i", 0.1278, 0.1747, 0.642], ["H", "2i", 0.2508, 0.4529, 0.0315], ["H", "2i", 0.4477, 0.2259, 0.4266], ["P", "2i", 0.179, 0.2232, 0.2539], ["P", "2i", 0.2502, 0.6873, 0.7409], ["O", "2i", 0.0487, 0.2084, 0.7657], ["O", "2i", 0.0626, 0.7345, 0.6484], ["O", "2i", 0.2079, 0.1046, 0.1027], ["O", "2i", 0.2432, 0.8242, 0.8697], ["O", "2i", 0.2417, 0.488, 0.8317], ["O", "2i", 0.2661, 0.1433, 0.413], ["O", "2i", 0.2671, 0.4153, 0.1639], ["O", "2i", 0.4343, 0.7099, 0.5591]], "relaxed_in": "r²SCAN", "starting_structure": "a measured one from the Crystallography Open Database"}, "values": {"host_band_gap_eV": 7.13, "stable_charges": [2, 1, 0], "further_charges_may_be_stable": true, "transition_levels": [{"charges": "+2/+1", "above_valence_band_eV": 3.59, "below_conduction_band_eV": 3.54}, {"charges": "+1/0", "above_valence_band_eV": 4.09, "below_conduction_band_eV": 3.04}], "formation_energy_with_fermi_level_at_valence_band_top_eV": {"+2": -3.01, "+1": 0.58, "0": 4.67}, "formation_energy_with_fermi_level_in_mid_gap_eV": 4.13, "growth_for_these_energies": {"favours_the_defect": "most", "chemical_potentials_from_elements_at_0_K_eV": {"Zn": -2.08}, "in_equilibrium_with": ["H₂ gas at 1000 K and 1 bar", "solid K(H₃PO₄)(H₂PO₄) from the Materials Project", "solid KZn₂(HPO₄)(PO₄) from the Materials Project"]}, "opposite_growth": {"chemical_potentials_from_elements_at_0_K_eV": {"Zn": -2.83}, "in_equilibrium_with": ["O₂ gas at 1000 K and 1 bar", "solid K(H₃PO₄)(H₂PO₄) from the Materials Project", "solid KZn₂(HPO₄)(PO₄) from the Materials Project", "solid K₂Zn₃(P₂O₇)₂ from the Materials Project"], "adds_to_formation_energy_eV": 0.75}, "unpaired_electrons": {"+2": 0, "+1": 1, "0": 0}, "capture_of_a_carrier": {"charge_before": 1, "captures": "hole", "zero_phonon_line_eV": 3.59, "relaxation_energy_eV": 1.9, "mean_phonon_energy_meV": null, "huang_rhys_factor": null, "classical_barrier_to_nonradiative_capture_eV": null, "emission_peak_if_radiative_eV": 1.69, "emission_width_at_300_K_eV": 0.93}}, "ground_state": {"method": "r²SCAN", "program": "our DFT code", "energy_above_hull_meV_per_atom": 0, "magnetic_order": "none"}, "notes_on_the_results": {"notes": ["Aligned by the mean electrostatic potential, HSE06's valence-band top lies 0.93 eV below r²SCAN's, and its conduction-band bottom 0.36 eV above r²SCAN's, whose gap is 5.84 eV with the supercell's settings. Unless it is said below, a deep level stays put while those edges move, so its depth changes by that edge's shift.", "The formation energies and levels are from single points in our DFT code with r²SCAN, at the same k-point, on the structures that VASP relaxed: the perfect cell's and the defect's at charges of +2, +1 and 0. The elements' energies are our DFT code's too, as the chemical potentials are. The structures, the spins, the orbitals that decide which states count and the relaxation that follows a capture are VASP's. So are r²SCAN's own gap and band edges above, and the energy by which the perfect crystal traps a carrier, which therefore compares only roughly with the energies here.", "At a charge of +2, it has 4 O at 1.86 to 2.19 Å, and one Zn atom has moved 1.3 Å away from it. At a charge of +1, with one unpaired electron and 61% of the atoms' spin on one Zn, it has 3 O at 2.05 to 2.20 Å, and one K atom has moved 1.6 Å away from it. At a charge of 0, it has 7 H at 2.62 to 3.55 Å, 6 O at 2.67 to 2.90 Å, 4 P at 3.09 to 3.54 Å and 2 K at 3.45 to 3.58 Å.", "From its element at 0 K, whatever else that would form, it costs 2.08 eV less.", "At a charge of +1 the defect can capture a hole from the valence-band top, which frees 3.59 eV. The atoms then rearrange, by 42.2 amu^½ Å in mass-weighted distance, and give 1.90 eV to phonons, so the emission peaks at 1.69 eV. Of that relaxation, 0.49 eV is the correction for the cell's size, mostly for the ions' polarisation beyond it. The motion and its forces are only those within the cell. An atom moves by 1.5 Å or more, so that distance is too long if a like site lies nearer. By the forces that set off that motion, the phonons' mean energy is 72 meV, and so the Huang–Rhys factor is 26. That makes the band 0.87 eV wide at half its height in the cold, and 0.93 eV at 300 K. The two states' parabolas cross 0.37 eV up, which is the classical barrier to capture without light. Any error in HSE06's gap passes into these energies. One pair of parabolas doesn't describe so long a move, so the phonons' energy, the Huang–Rhys factor and the barrier can't be trusted. The hole is taken from its band's edge, though by this method it first traps itself in this crystal, by 1.34 eV, which would lower the zero-phonon line by as much. In our tests in GaN, this method's emission peaks were 0.15 to 0.9 eV too low.", "No run was made at a negative charge, since the search stops where PBEsol shows no level of the defect's own for more electrons, so such a state isn't ruled out.", "H₂ and O₂ are taken as no richer than at 1000 K and 1 bar, and all else is at 0 K. With the Fermi level less than 1.50 eV above the valence-band top its energy is below zero, so it would form until it had pushed the Fermi level back.", "Each charge's spin was chosen at a k-point that splits degenerate levels, and in PBEsol unless another came close there, so a higher one may be the true one. Only its likeliest places were calculated, so a lower one may have been missed. Only the nearest neighbours are listed, so longer bonds may be left out. HSE06 often makes so wide a gap too narrow, by a few tenths of an eV or, in the widest, by over 2 eV, so levels may lie further from one edge or both than is given, and one just inside the true gap may be missed. The edges' error also passes into the formation energies of charged states, and of those with a shallow or localised carrier."]}, "run_times": {"this_property": ["Our DFT code, r²SCAN single point (31 atoms, 36 k-points): 9 s on 16 vCPUs (AMD EPYC).", "Our DFT code, HSE06 single point with band energies (31 atoms, 3×3×3 k-mesh, bands at 1 k-point): 2.9 min on 16 vCPUs (AMD EPYC).", "Our DFT code, r²SCAN single point with band energies (31 atoms, 60 k-points, bands at 4 k-points): 11 s on 16 vCPUs (AMD EPYC).", "Our DFT code, r²SCAN DFPT Γ-point phonons, permittivity and Born charges with their ground state (31 atoms, 36 k-points, further k-points of its own for the field's response): 97 s on 16 vCPUs (AMD EPYC).", "pydefect, finite-size charge corrections, 11 runs: 2 to 4 s each on 4 vCPUs (AMD EPYC), summing to 33 s.", "Our DFT code, r²SCAN single point, 4 runs (1 k-point): from 19 s (93 atoms) to 48 s (94 atoms, spin-polarised, charged cell) on 4 vCPUs (Intel Xeon), summing to 2.0 min.", "Its runs, timed or not, include those on the perfect crystal, and any on an element, but not those behind its hull of competing phases."]}}